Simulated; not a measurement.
{"formula": "Nb2Se3", "space_group": "C2/m", "property": "plasma frequency and Fermi velocity", "method": {"name": "r²SCAN", "program": "The DFT code and BoltzTraP2 26.3.1", "known_error": "In our tests on 28 metals, its plasma frequencies missed the measured ones by 13% in the median and were mostly too high, most of all in the magnets Fe and FeSn, at 1.7 and 2.6 times the measured."}, "notes": ["BoltzTraP2 interpolated the bands from 1960 irreducible k-points. The sums over the Fermi surface are at 300 K, without spin–orbit coupling. The plasma frequency is Drude's, unscreened. All electrons are taken to have one mean free path λ, which isn't calculated. Correlations that make electrons heavier are left out.", "These are the figures of the magnetic order that is given, and can change much with that order."], "caution": "The crystal's structure or ground state is in some doubt; see the notes after the results.", "structure": {"cell": {"a": 14.25, "b": 3.464, "c": 10.039, "beta": 123.05}, "sites": [["Nb", "4i", 0.1645, 0, 0.3776], ["Nb", "4i", 0.2548, 0, 0.1289], ["Se", "4i", 0.0954, 0, 0.8298], ["Se", "4i", 0.3699, 0, 0.4609], ["Se", "4i", 0.3767, 0, 0.8468]], "relaxed_in": "r²SCAN", "starting_structure": "a calculated one from the Alexandria database"}, "values": {"plasma_frequency_eV": 1.67, "rms_fermi_velocity_1e5_m_per_s": 2.47, "resistivity_times_mean_free_path_1e-16_ohm_m2": 48.1, "lowest_plasma_frequency_eV": 1.19, "highest_plasma_frequency_eV": 1.93, "resistivity_times_mean_free_path_along_best_axis_1e-16_ohm_m2": 36.3, "resistivity_times_mean_free_path_along_worst_axis_1e-16_ohm_m2": 84.8, "spin_polarisation_of_current_percent": 4}, "ground_state": {"method": "r²SCAN", "program": "dft", "energy_above_hull_meV_per_atom": 38, "magnetic_order": "ferromagnetic", "kind_of_order_is_decided_in_this_method": false}, "notes_on_the_results": {"notes": ["The plasma frequency is 1.93 eV along b, 1.80 at 12° from c and 1.19 at 12° from the normal to the bc plane, with a root mean square of 1.67.", "The resistivity times λ is 36.3 × 10⁻¹⁶ Ω m² along b, 43.4 at 16° from c and 84.8 at 16° from the normal to the bc plane, with a harmonic mean of 48.1.", "The mean plasma frequency is 1.21 eV for the majority spin and 1.15 eV for the minority spin, which add in squares. In these sums the two spins have 0.16 and 0.21 states per eV and atom, with root-mean-square velocities of 2.73 and 2.25 × 10⁵ m/s. With one relaxation time, the current's spin polarisation is 4%, in favour of the majority spin.", "The remaining notes are on the crystal's structure and ground state.", "The magnetic order is undecided, since the lowest states are too close to rank with confidence. DFT often gives a metal weak moments that the real one lacks, so this one's may not be real."]}, "run_times": {"this_property": ["r²SCAN single point with band energies, 9 runs (10 atoms, 450 k-points, spin-polarised): from 28 s (bands at 111 k-points) to 75 s (bands at 320 k-points) on 16 vCPUs (AMD EPYC), summing to 7.9 min.", "BoltzTraP2, band interpolation and Boltzmann transport, 4 runs (10 atoms, 10 bands): from 4 s (111 irreducible k-points) to 17 s (1,960 irreducible k-points) on 4 vCPUs, summing to 30 s.", "Together these used 2.1 vCPU-hours."]}}